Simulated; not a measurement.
{"formula": "ScAuGa2", "space_group": "P4/mmm", "property": "Bader charges", "method": {"name": "r²SCAN, with Bader's analysis of the density", "program": "our DFT code", "known_error": "In our tests on over 100 crystals, our DFT code's and VASP's mean charges of an element differed by 0.01 e in the median, and by about 0.3 e at most, in perchlorates, where our DFT code's match a calculation with all the electrons."}, "notes": ["A Bader charge is not an oxidation state: in a salt it's usually smaller, and in an alloy it also counts how the atoms share the space.", "Our own script averages the atoms' charges, and gives any maximum of the density on a bond between two like atoms of a non-metal or metalloid to those atoms.", "Electrons between the atoms, as in an electride, count as an atom's unless the density has a maximum there.", "The values leave out spin–orbit coupling."], "values": {"mean_charges_e": {"Sc": 1.52, "Au": -1.18, "Ga": -0.17}, "mean_basin_volumes_Å3": {"Sc": 10.9, "Au": 23.7, "Ga": 17.4}}, "structure": {"cell": {"a": 4.119, "c": 4.085}, "sites": [["Sc", "1a", 0, 0, 0], ["Au", "1c", 0.5, 0.5, 0], ["Ga", "2e", 0, 0.5, 0.5]], "relaxed_in": "r²SCAN", "starting_structure": "a calculated one from the Alexandria database"}, "ground_state": {"method": "r²SCAN", "program": "our DFT code", "energy_above_hull_meV_per_atom": 52, "magnetic_order": "none"}, "notes_on_the_results": {"notes": ["The remaining notes are on the crystal's structure and ground state.", "Another structure of this formula, one from Alexandria in space group Cmcm, lies 48 meV per atom below the crystal."]}, "run_times": {"this_property": ["Our DFT code, r²SCAN single point with Bader charges (4 atoms, 3,042 k-points): 21 s on 4 vCPUs (AMD EPYC)."]}}